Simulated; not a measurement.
{"formula": "K(H2SO4)(HSO4)", "space_group": "P2_1/c", "property": "surface energy and band edges", "of": {"face": "(0 1 1)", "termination": "H, with 2 O at 0.79 Å and H at 1.07 Å beneath it as cut"}, "method": {"name": "r²SCAN on a slab, with HSE06 for the band edges that are marked so", "program": "dft", "known_error": "In our tests on ten faces, ionisation energies were on average 0.4 eV off in HSE06 and 0.8 in r²SCAN, and up to 1.1 and 1.7 too low (MgO), and seven faces' affinities 0.3 and 0.4 eV off on average, and up to 0.9 and 1.2; the surface energy is untested."}, "notes": ["The cut isn't flat, but goes round some atoms.", "The cut breaks 9.3 K–O (2.80 to 3.22 Å) bonds per nm², besides 1.9 H···O (1.68 Å) hydrogen bonds, for the two new faces together.", "The slab is bare and stoichiometric. A learned potential (PET-OMat) chose its cut and starting positions, from which r²SCAN relaxed it, with its middle held. A reconstruction may have been missed.", "The remaining notes are on the crystal's structure and ground state.", "The gap in r²SCAN is typically 20 to 30% too narrow, by our tests."], "caution": "Some of these results are doubtful; see the notes after them.", "values": {"surface_energy_J_per_m2": 0.14, "ionisation_energy_eV": 7.43, "electron_affinity_eV": 0.89, "ionisation_energy_hse06_eV": 8.31, "electron_affinity_hse06_eV": 0.58, "gap_at_face_eV": 6.54, "tensile_surface_stress_averaged_over_directions_N_per_m": 0.1, "outer_atoms_move_out_from_slab_middle_A": {"H": -0.02}}, "structure": {"cell": {"a": 7.663, "b": 11.45, "c": 8.61, "beta": 112.01}, "sites": [["K", "4e", 0.1435, 0.2485, 0.0546], ["H", "4e", 0.2306, 0.5817, 0.4936], ["H", "4e", 0.2528, 0.62, 0.8496], ["H", "4e", 0.3537, 0.5703, 0.2026], ["S", "4e", 0.065, 0.4995, 0.2627], ["S", "4e", 0.4295, 0.7092, 0.0711], ["O", "4e", 0.0375, 0.6109, 0.755], ["O", "4e", 0.0506, 0.1032, 0.2741], ["O", "4e", 0.1923, 0.5006, 0.4552], ["O", "4e", 0.1914, 0.0074, 0.6698], ["O", "4e", 0.2608, 0.7237, 0.5466], ["O", "4e", 0.3992, 0.2281, 0.8961], ["O", "4e", 0.3932, 0.6318, 0.9154], ["O", "4e", 0.4674, 0.6245, 0.2186]], "relaxed_in": "r²SCAN", "starting_structure": "a calculated one from the Materials Project", "slab": {"atoms": 168, "thickness_A": 19.6, "surface_cell": {"a": 7.66, "b": 14.33, "gamma": 103.0}}}, "ground_state": {"method": "r²SCAN", "program": "dft", "energy_above_hull_meV_per_atom": 0, "magnetic_order": "none"}, "notes_on_the_results": {"notes": ["The face is weakly bound and r²SCAN lacks long-range dispersion forces, so its surface energy may be too low.", "The gap is wider than any in our tests, so the band edges may be off by more than in those.", "Another cut of this face gives 0.18 J/m²."]}, "run_times": {"this_property": ["The learned potential PET-OMat, first guess at the structure, which DFT may not use (56 atoms): 12 s on 4 vCPUs (AMD EPYC).", "The learned potential PET-OMat, screening and relaxations of candidate slabs, 4 runs: from 4.0 min (at most 128 atoms, 1 face) to 20 min (at most 128 atoms, 7 faces) on 16 vCPUs, summing to 45 min.", "r²SCAN relaxation in a fixed cell, 10 runs (6 k-points, cell with vacuum): from 31 s (56 atoms, 7 steps) to 3.9 min (168 atoms, 10 steps) on 16 vCPUs, summing to 18 min.", "r²SCAN single point, 17 runs: from 17 s (112 atoms, 2 k-points, cell with vacuum) to 1.7 min (168 atoms, 6 k-points, cell with vacuum) on 16 vCPUs, summing to 11 min.", "r²SCAN single point (56 atoms, 4 k-points, cell with vacuum): 39 s on 4 vCPUs (Intel Xeon).", "r²SCAN single point with band energies, 6 runs: from 13 s (56 atoms, 12 k-points, bands at 1 k-point) to 4.8 min (168 atoms, 6 k-points, bands at 17 k-points, cell with vacuum) on 16 vCPUs, summing to 16 min.", "r²SCAN single point with band energies (56 atoms, 8 k-points, bands at 1 k-point): 34 s on 4 vCPUs (Intel Xeon).", "HSE06 single point (56 atoms, 8 k-points): 15 s on 32 vCPUs (AMD EPYC).", "HSE06 single point, 5 runs (cell with vacuum): from 60 s (56 atoms, 4 k-points) to 2.7 min (112 atoms, 2 k-points) on 16 vCPUs, summing to 8.5 min.", "Together these used 27 vCPU-hours.", "These runs were for 5 cuts of its faces together."]}}